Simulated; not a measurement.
{"formula": "MgPd6Al", "space_group": "P4/mmm", "property": "orbital make-up of the electronic states", "method": {"name": "r²SCAN, with Löwdin's projections of the states", "program": "our DFT code", "known_error": "In our tests on 61 crystals, our DFT code and VASP agreed within 0.05 eV on a centre and 1 point on a share nine times in ten, but another choice of orbitals often changes a share by 10 to 60% of itself, and typically moves a centre by 0.1 eV, or by 0.3 for an early metal's d and 0.7 for a metal's p."}, "notes": ["Our DFT code projects the states on free atoms' orbitals, made orthogonal by Löwdin's method, and our own script averages over energy, so counts and shares are approximate.", "A shell's centre is the mean energy of the middle 80% of its filled states, over all its element's atoms, and its marks are the means around their 10% and 90% points. Its count includes its share of the bonds, so a formally empty shell has one too.", "Energies are from the Fermi level, and states are counted down to −12 eV, or −17 for Al 3p. A shell may have gaps between its marks, so its centre is a mean and needn't be a level. Weight in a distant band can pull a mark far out, and the centre too.", "Densities of states are of both spins, and are converged to about 5%, except beside narrow peaks and in dips. Those at the Fermi level are averaged over about 0.1 eV, so beside a steep edge they take in its tail.", "The rest of the states lies in shells that aren't named, such as most elements' outer s, or in no orbital, as between the atoms. Most metals' empty p shells aren't projected on, so their neighbours' counts and shares take in part of that weight."], "values": {"filled_shells": {"Pd 4d": {"electrons_per_atom": 9.4, "centre_eV": -2.71, "lower_mark_eV": -4.6, "upper_mark_eV": -0.8}, "Al 3p": {"electrons_per_atom": 2.0, "centre_eV": -3.84, "lower_mark_eV": -5.6, "upper_mark_eV": -1.1}}, "states_at_the_fermi_level_per_eV_per_atom": 0.81, "mean_states_per_eV_per_atom_in_ranges_from_the_fermi_level": {"−1.5 to 0 eV": 1.23, "−0.3 to 0 eV": 1.04, "0 to 0.3 eV": 0.6, "0 to 1.5 eV": 0.27}, "shares_at_the_fermi_level_percent": {"Pd 4d": 82, "Al 3p": 2, "the rest": 16}, "states_at_the_fermi_level_per_eV_per_atom_of_its_element": {"Pd 4d": 0.89, "Al 3p": 0.12}}, "structure": {"cell": {"a": 5.551, "c": 3.852}, "sites": [["Mg", "1a", 0, 0, 0], ["Pd", "2f", 0, 0.5, 0], ["Pd", "4k", 0.2557, 0.2557, 0.5], ["Al", "1c", 0.5, 0.5, 0]], "relaxed_in": "r²SCAN", "starting_structure": "a calculated one from the Alexandria database"}, "ground_state": {"method": "r²SCAN", "program": "our DFT code", "energy_above_hull_meV_per_atom": 29, "magnetic_order": "none"}, "notes_on_the_results": {"notes": ["Within 1.5 eV of the Fermi level the density of states, per eV and atom and averaged over about 0.1 eV, is highest (2.25) at the lower end of that range. Within 1.5 eV of the Fermi level it is lowest (0.15) at +0.90 eV."]}, "run_times": {"this_property": ["Our DFT code, r²SCAN single point with density of states (8 atoms, 441 k-points, 2,448-point k-mesh for the density of states): 13 s on 16 vCPUs (AMD EPYC)."]}}